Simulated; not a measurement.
{"formula": "BiCu2F6", "space_group": "P-1", "property": "Bader charges", "method": {"name": "r²SCAN+U (U = 3 eV on Cu), with Bader's analysis of the density", "program": "our DFT code", "known_error": "In our tests on over 100 crystals, our DFT code's and VASP's mean charges of an element differed by 0.01 e in the median, and by about 0.3 e at most, in perchlorates, where our DFT code's match a calculation with all the electrons."}, "notes": ["Sites are numbered by element in the order of the structure's list, and are given only where an element's atoms differ by 0.05 e or more.", "A Bader charge is not an oxidation state: in a salt it's usually smaller, and in an alloy it also counts how the atoms share the space.", "Our own script averages the atoms' charges, and gives any maximum of the density on a bond between two like atoms of a non-metal or metalloid to those atoms.", "The values leave out spin–orbit coupling.", "The remaining notes are on the crystal's structure and ground state.", "In our tests on five chlorides and bromides, the gap in r²SCAN with a U was up to 1.5 eV too narrow. We have tested no fluoride, whose gap may be several eV too narrow.", "r²SCAN+U can choose the wrong magnetic order, or give one to a crystal that really has none.", "Where Cu is beyond divalent, the gap and the moments can be false: r²SCAN with a U gave both to LaCuO₃, whose films are paramagnetic metals (Wang et al., arXiv:2504.07369, 2025).", "With a U, an order of the d orbitals can distort a crystal far more than it really does."], "caution": "The crystal's structure or ground state is in some doubt; see the notes after the results.", "values": {"mean_charges_e": {"Bi": 2.28, "Cu": 1.13, "F": -0.76}, "charges_of_unlike_sites_e": {"Cu1": 1.39, "Cu2": 0.88}, "mean_basin_volumes_Å3": {"Bi": 16.1, "Cu": 11.5, "F": 13.5}}, "structure": {"cell": {"a": 5.429, "b": 6.723, "c": 7.836, "alpha": 67.52, "beta": 88.1, "gamma": 66.73}, "sites": [["Bi", "2i", 0.0253, 0.0159, 0.2506], ["Cu", "2i", 0.3401, 0.2902, 0.8606], ["Cu", "2i", 0.3546, 0.3452, 0.3651], ["F", "2i", 0.0026, 0.35, 0.7357], ["F", "2i", 0.1772, 0.0978, 0.4761], ["F", "2i", 0.2089, 0.269, 0.0953], ["F", "2i", 0.2863, 0.8899, 0.0075], ["F", "2i", 0.3182, 0.644, 0.7709], ["F", "2i", 0.4876, 0.7414, 0.3529]], "relaxed_in": "r²SCAN+U (U = 3 eV on Cu)", "starting_structure": "a calculated one from the Alexandria database"}, "ground_state": {"method": "r²SCAN+U", "program": "our DFT code", "energy_above_hull_meV_per_atom": 74, "magnetic_order": "antiferromagnetic", "kind_of_order_is_decided_in_this_method": false}, "notes_on_the_results": {"notes": ["The remaining notes are on the crystal's structure and ground state.", "The crystal's relaxation began in space group C2/m with 9 atoms in the primitive cell, and didn't keep that symmetry.", "The lowest calculated mixture of competing phases rests on the fitted energy of Cu, with which that metal's compounds are usually off by 0.1 eV for each of its atoms, and seldom by over 0.3. Alloys and other metal-rich compounds of Cu are left out in r²SCAN+U, and one of them might lower the mixture.", "The magnetic order is undecided, since a start with parallel spins from this structure ends lower.", "Against the structure on which the magnetic orders were first compared, the lowest one's relaxation strains the crystal by up to 24.3% and shifts atoms by up to 1.42 Å.", "Relaxed from the crystal's structure, a start with parallel spins ends as low or lower, so the magnetic order is in doubt.", "The ground state's band edges weren't searched for again with spin–orbit coupling, so its gap with that may be too wide."]}, "run_times": {"this_property": ["Our DFT code, r²SCAN+U single point with Bader charges (36 atoms, 288 k-points, spin-polarised): 4.5 min on 32 vCPUs (AMD EPYC)."]}}